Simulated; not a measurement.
{"formula": "ZrRu6Al5", "space_group": "Immm", "property": "Bader charges", "method": {"name": "r²SCAN, with Bader's analysis of the density", "program": "our DFT code", "known_error": "In our tests on over 100 crystals, our DFT code's and VASP's mean charges of an element differed by 0.01 e in the median, and by about 0.3 e at most, in perchlorates, where our DFT code's match a calculation with all the electrons."}, "notes": ["Sites are numbered by element in the order of the structure's list, and are given only where an element's atoms differ by 0.05 e or more.", "A Bader charge is not an oxidation state: in a salt it's usually smaller, and in an alloy it also counts how the atoms share the space.", "Our own script averages the atoms' charges, and gives any maximum of the density on a bond between two like atoms of a non-metal or metalloid to those atoms.", "Electrons between the atoms, as in an electride, count as an atom's unless the density has a maximum there."], "values": {"mean_charges_e": {"Zr": 1.6, "Ru": -1.88, "Al": 1.94}, "charges_of_unlike_sites_e": {"Al1": 1.92, "Al2": 1.98, "Al3": 1.9}, "mean_basin_volumes_Å3": {"Zr": 11.5, "Ru": 21.4, "Al": 5.6}}, "structure": {"cell": {"a": 4.296, "b": 6.075, "c": 12.846}, "sites": [["Zr", "2a", 0, 0, 0], ["Ru", "4h", 0, 0.2362, 0.5], ["Ru", "8l", 0, 0.2569, 0.171], ["Al", "2d", 0.5, 0, 0.5], ["Al", "4i", 0, 0, 0.3311], ["Al", "4j", 0.5, 0, 0.165]], "relaxed_in": "r²SCAN", "starting_structure": "a calculated one from the Alexandria database"}, "ground_state": {"method": "r²SCAN", "program": "our DFT code", "energy_above_hull_meV_per_atom": 4, "magnetic_order": "none"}, "run_times": {"this_property": ["Our DFT code, r²SCAN single point with Bader charges (12 atoms, 540 k-points): 35 s on 4 vCPUs (AMD EPYC)."]}}